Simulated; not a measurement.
{"formula": "La3Mg2Pd4", "space_group": "C2/m", "property": "plasma frequency and Fermi velocity", "method": {"name": "r²SCAN", "program": "The DFT code and BoltzTraP2 26.3.1", "known_error": "In our tests on 28 metals, its plasma frequencies missed the measured ones by 13% in the median and were mostly too high, most of all in the magnets Fe and FeSn, at 1.7 and 2.6 times the measured."}, "notes": ["BoltzTraP2 interpolated the bands from 2100 irreducible k-points. The sums over the Fermi surface are at 300 K, without spin–orbit coupling. The plasma frequency is Drude's, unscreened. All electrons are taken to have one mean free path λ, which isn't calculated. Correlations that make electrons heavier are left out."], "values": {"plasma_frequency_eV": 2.91, "rms_fermi_velocity_1e5_m_per_s": 3.44, "resistivity_times_mean_free_path_1e-16_ohm_m2": 21.8, "lowest_plasma_frequency_eV": 2.36, "highest_plasma_frequency_eV": 3.28, "resistivity_times_mean_free_path_along_best_axis_1e-16_ohm_m2": 18.7, "resistivity_times_mean_free_path_along_worst_axis_1e-16_ohm_m2": 27.9}, "structure": {"cell": {"a": 10.404, "b": 4.458, "c": 9.167, "beta": 95.64}, "sites": [["La", "2a", 0, 0, 0], ["La", "4i", 0.3751, 0, 0.6164], ["Mg", "4i", 0.3213, 0, 0.2082], ["Pd", "4i", 0.0861, 0, 0.6337], ["Pd", "4i", 0.2863, 0, 0.9103]], "relaxed_in": "r²SCAN", "starting_structure": "a calculated one from the Alexandria database"}, "ground_state": {"method": "r²SCAN", "program": "dft", "energy_above_hull_meV_per_atom": 42, "magnetic_order": "none"}, "notes_on_the_results": {"notes": ["The plasma frequency is 3.28 eV along b, 3.01 at 2° from c and 2.36 at 2° from the normal to the bc plane, with a root mean square of 2.91. On their own k-mesh, these sums have 0.64 states per eV and atom at the Fermi level.", "The resistivity times λ is 18.7 × 10⁻¹⁶ Ω m² along b, 20.6 at 2° from the normal to the ab plane and 27.9 at 2° from a, with a harmonic mean of 21.8."]}, "run_times": {"this_property": ["r²SCAN single point with band energies, 8 runs (9 atoms, 243 k-points): from 10 s (bands at 296 k-points) to 31 s (bands at 1,050 k-points) on 16 vCPUs (AMD EPYC), summing to 2.7 min.", "BoltzTraP2, band interpolation and Boltzmann transport, 4 runs (9 atoms, 6 bands): from 4 s (112 irreducible k-points) to 18 s (2,100 irreducible k-points) on 4 vCPUs (AMD EPYC), summing to 31 s.", "Together these used 46 vCPU-minutes."]}}